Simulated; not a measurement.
{"property": "capture of carriers at a defect's level", "host": "bixbyite In₂O₃", "formula": "In2O3", "space_group": "Ia-3", "defect": "C on a site of O next to Zr on a site of In", "symbol": "C_O–Zr_In", "level": "(+3/+2)", "lies_on": "site 2 of In's 2 kinds (6 O at a mean 2.19 Å in the crystal)", "series": ["Capture at the levels of C_O–Zr_In in bixbyite In₂O₃", "Capture at the (+3/+2) level of C_O in bixbyite In₂O₃, alone and with a neighbouring defect", "Capture at the (+3/+2) level of Zr_In in bixbyite In₂O₃, alone and with a neighbouring defect"], "method": "Every value is calculated by DFT, and not measured, in our plane-wave PAW DFT code. Each is under its method's name: the screened hybrid HSE06; DD-r²SCAN, which is r²SCAN with a share of 1/ε∞ = 0.232 of unscreened exact exchange; the middle-range hybrid HISS; or plain r²SCAN, whose gap is too narrow. The cell has 160 sites, on r²SCAN's lattice, with one mean-value k-point and smooth cutoffs centred on 510 eV (HSE06 and HISS) and 540 eV (DD-r²SCAN and r²SCAN). Each charge's start came from a search of many sites, shapes and spins in r²SCAN and HSE06, on an earlier build. HSE06 relaxed those starts. To find two states that a downhill path joins, one charge's structure is then given the other charge and relaxed. Each method relaxed both states at those spins, and followed each along the line through the minima, with closed shells kept unpolarised. Lower electronic states were searched for at both minima's structures, and not at the other points. The points take a looser SCF tolerance than the default, which moved a test's energy by under 0.2 meV. Where the carrier leaves its orbital on the defect, the difference of the two curves is extended as a straight line. Levels have Kumagai and Oba's correction (Phys. Rev. B 89, 195205), and count from that method's own band edges. The ions beyond the cell are added, as a second vibration that a point charge displaces, to the relaxation energies, Huang–Rhys factors, light, barriers and cross-sections. Cross-sections follow Alkauskas, Yan and Van de Walle (Phys. Rev. B 90, 075202), on each method's anharmonic curves. All take HSE06's electron–phonon coupling with the bands within 26 meV of the edge, uncorrected for the cell's charge, and a point charge's Sommerfeld factor at HSE06's harmonic mean mass. That analysis is by our own code. There is no spin–orbit coupling, dispersion term, vibrational entropy or narrowing of the gap by vibrations.", "lab_check": {"result": "This kind missed most of the marks that were set before it was compared with measurements. Only its levels passed. The figures are HSE06's, mostly for Si, Ge and GaN, and no gate oxide or silicon nitride was checked.", "levels": "Passed in HSE06 and DD-r²SCAN, and missed in the other two. 55 of 57 were found, and missed by 0.13 eV on average (10% of the gap), and by up to 0.67. DD-r²SCAN's missed by 0.13, HISS's by 0.18 and r²SCAN's by 0.28. Differences within a host missed by 0.14 eV, which is 90% of their mean size, though those over 0.2 eV had the right sign in 93% of pairs. The only three in oxides (Ga₂O₃ and ZnO) were all about 0.4 eV too shallow (34 to 71% of their depth). HSE06's gaps of GaN and AlN are 8% too narrow, and the other hybrids' 5 to 16% too wide. Oxides' gaps may be further off.", "relaxation_energies": "Missed. 20 were too large by 0.17 eV on average (53% of the measured mean), as an offset and not a factor, and the other hybrids' were larger still. In GaN about 0.07 eV of that comes from how the measured ones are defined. Changes within a host were good to 28%, and those over 0.1 eV had the right sign in 96% of pairs. Ten phonon energies were 37% too low, largely as they leave out the ions beyond the cell.", "light": "Missed. All 16 energies were too low, by 0.45 eV on average (17%; DD-r²SCAN's missed by 12% and HISS's by 11%) and by up to 1.3 in ZnO, though changes over 0.2 eV within a host all had the right sign. Ten widths in GaN were within 11% on average, but their order was unreliable.", "cross_sections": "Missed badly. 30 of 44 got a value. The 16 that release under three times their relaxation energy were off by a median factor of 10, and by up to 10⁵. The other 14 were off by a median factor of about 6,000, and by up to 10¹⁰ or more, nearly all too low, as were all 7 at attractive centres.", "barriers": "Missed. The cross-sections' own had a value for only 11, which missed by 0.02 eV on average, or as much as their size. Of the 16 classical barriers on the curves, 8 were under 0.1 eV, and the rest were 0.12 to 2.3 eV. So a high barrier or a small cross-section here doesn't show that the real capture is slow."}, "known_error": "A random sample, of 69 levels of 25 defects, was repeated in HSE06 in a cell about twice as large, at one k-point. In gaps over 2 eV the levels moved by 0.3% of the gap on average, the relaxation energies by 1.5% of their mean and the barriers by 5% of theirs. In narrower gaps those were 1.3%, 7% and 27%, the last mostly in a few cases. Cross-sections typically moved under twofold, but at worst by over 10⁵ (in Ge). By the later, fuller set of those repeats, about one in nine distances between the minima, and one in seven Huang–Rhys factors, moved by 10% or more. Searching 26 crossings in all coordinates changed their barriers by about 20% of their mean, and lowered 5 by over 0.1 eV. In a small cell, VASP's HSE06 repeated 172 sums of the two relaxation energies to 0.3% of their mean in the wider gaps, and to 0.5% in the narrower. In one more it ended in another electronic state, and was 55% higher. A barrier that rests on an extended curve is rough. Searching 61 defects again, with three times the random moves, found a lower state at 7 of their 183 stable charges (4%).", "definitions": "Q is the mass-weighted distance along the straight line from the higher charge's minimum (x = 0) to the lower's (x = 1). A charge's relaxation energy is its energy at the other's structure above its own minimum. Its phonon energy is from the cell's curvature along Q about that minimum, and its Huang–Rhys factor counts the phonons in its relaxation. A barrier on the curves is the least classical energy at which the two states meet, with the carrier at its band's edge. Tunnelling or a crossing off the line can make a real activation energy far lower, and a repulsive centre's field adds to it. Marcus's is (released − λ)²/4λ, for the mean relaxation energy λ, where the two are within twofold. A capture is inverted if it releases more than the final charge's relaxation energy. Light's energies are vertical ones, between the level and that band's edge. They're given where they lie in the gap and both charges keep the carrier on the defect, and don't show that it glows. A width is at half height, for a Gaussian. It takes one vibration along the line for all those in the cell, and so is narrower than they would give wherever soft and stiff ones both take part. A cross-section is for direct capture by many phonons alone, into one final structure, and is the coefficient over √(3kT/m), with the density-of-states mass. It leaves out capture through excited or hydrogen-like states, other vibrations, Auger capture and light, so a real one can be far larger. The carrier is taken to be in its band, though many oxides trap holes by themselves. A host's atom between the sites, with an empty site beside it, has sometimes just swung aside by about 1 Å, with its bonds whole. A small v is a vacancy.", "notes_with_values_in_HSE06_unless_they_name_another_method": ["In this host HSE06 traps a hole with no defect, about 0.12 eV from its band's edge. So a defect binds one only by as much as its level is deeper than that.", "Some of these results are doubtful; see the notes after them."], "band_gap_eV": {"HSE06": 2.6, "DD-r²SCAN": 3.52, "HISS": 3.55, "r²SCAN": 1.67}, "level_above_valence_band_eV": {"HSE06": 1.91, "DD-r²SCAN": 2.47, "HISS": 2.47, "r²SCAN": 1.21}, "distance_between_the_minima_u½Å": {"HSE06": 2.54, "DD-r²SCAN": 2.6, "HISS": 2.66, "r²SCAN": 2.44}, "longest_move_of_an_atom_Å": {"HSE06": 0.16, "DD-r²SCAN": 0.17, "HISS": 0.16, "r²SCAN": 0.15}, "part_of_each_relaxation_energy_from_ions_beyond_the_cell_eV": 0.22, "states": [{"charge": 3, "net_spin_μB": 2, "structure_in_HSE06": "One C lies between the sites, with 1 O at 1.31 Å and 3 In at 2.20 to 2.57 Å. One Zr lies on a 6-fold site of In, with 6 O at 2.01 to 2.28 Å. A 4-fold site of O is empty, 1.06 Å from the C and 4.15 Å from the Zr. Those two atoms are 3.23 Å apart. Of the host's other atoms, these have drawn apart: In–O from 2.23 to 3.13 Å.", "relaxation_energy_eV": {"HSE06": 0.98, "DD-r²SCAN": 1.05, "HISS": 1.12, "r²SCAN": 0.87}, "phonon_energy_meV": {"HSE06": 31, "DD-r²SCAN": 31, "HISS": 31, "r²SCAN": 30}, "Huang_Rhys_factor": {"HSE06": 28.0, "DD-r²SCAN": 30.0, "HISS": 32.0, "r²SCAN": 25.0}}, {"charge": 2, "net_spin_μB": 1, "structure_in_HSE06": "One C lies between the sites, with 1 O at 1.39 Å and 2 In at 2.11 to 2.29 Å. One Zr lies on a 6-fold site of In, with 6 O at 2.01 to 2.23 Å. A 4-fold site of O is empty, 1.07 Å from the C and 4.12 Å from the Zr. Those two atoms are 3.14 Å apart. Of the host's other atoms, these have drawn apart: In–O from 2.23 to 3.14 Å.", "relaxation_is_a_rough_one_from_an_extended_curve_in": "HSE06, DD-r²SCAN, HISS and r²SCAN", "relaxation_energy_eV": {"HSE06": 0.95, "DD-r²SCAN": 1.05, "HISS": 1.14, "r²SCAN": 0.82}, "phonon_energy_meV": {"HSE06": 33, "DD-r²SCAN": 34, "HISS": 35, "r²SCAN": 31}, "Huang_Rhys_factor": {"HSE06": 25.0, "DD-r²SCAN": 27.0, "HISS": 30.0, "r²SCAN": 22.0}}], "electron_capture": {"reaction": "C_O–Zr_In(+3) + e⁻ → C_O–Zr_In(+2)", "centre": "attractive", "energy_released_eV": {"HSE06": 0.7, "DD-r²SCAN": 1.05, "HISS": 1.08, "r²SCAN": 0.46}, "barrier_rests_on_an_extended_curve_in": "HSE06, DD-r²SCAN, HISS and r²SCAN", "barrier_on_the_curves_eV": {"HSE06": 0.02, "DD-r²SCAN": 0.0, "HISS": 0.0, "r²SCAN": 0.04}, "Marcus's_barrier_eV": {"HSE06": 0.02, "DD-r²SCAN": 0.0, "HISS": 0.0, "r²SCAN": 0.04}, "absorbed_light_that_frees_the_carrier_eV": {"HSE06": 1.68, "DD-r²SCAN": 2.1, "HISS": 2.19, "r²SCAN": 1.33}, "doubts_on_the_cross_section": "A value over 2.0e-13 cm² passes what s-wave scattering allows at 300 K, so it only shows that the capture is very fast.", "direct_multiphonon_cross_section_at_300_K_cm²": {"HSE06": 1.4e-13, "DD-r²SCAN": 3e-13, "HISS": 2.8e-13, "r²SCAN": 5.4e-14}, "its_range_among_the_hybrids_in_decades": 0.3, "in_HSE06": {"coupling_eV_per_u½Å": 0.04, "coupling_taken_at": "C_O–Zr_In(+2)", "Sommerfeld_factor_at_300_K": 22.0, "coefficient_at_300_K_cm³_per_s": 3.6e-06, "cross_section_cm²": {"150 K": 2.9e-13, "450 K": 9.3e-14}, "its_activation_energy_near_300_K_eV": -0.03}}, "hole_capture": {"reaction": "C_O–Zr_In(+2) + h⁺ → C_O–Zr_In(+3)", "centre": "repulsive", "energy_released_eV": {"HSE06": 1.91, "DD-r²SCAN": 2.47, "HISS": 2.47, "r²SCAN": 1.21}, "barrier_on_the_curves_eV": {"r²SCAN": 0.04}, "Marcus's_barrier_eV": {"HSE06": 0.23, "DD-r²SCAN": 0.48, "HISS": 0.4, "r²SCAN": 0.04}, "emitted_light_eV": {"HSE06": 0.92, "DD-r²SCAN": 1.42, "HISS": 1.35, "r²SCAN": 0.33}, "its_width_at_0_K_eV": {"HSE06": 0.47, "DD-r²SCAN": 0.48, "HISS": 0.5}, "doubts_on_the_cross_section": "In r²SCAN the curves cross close to the minimum at which the coupling was taken, where a coupling that is linear in the move vanishes, so the cross-section may be off tenfold or more, mostly by being too small. A point charge overstates the repulsion of so heavy or weakly screened a carrier.", "direct_multiphonon_cross_section_at_300_K_cm²": {"HSE06": "under 1e-24", "DD-r²SCAN": "under 1e-24", "HISS": "under 1e-24", "r²SCAN": "under 1e-24"}, "in_HSE06": {"coupling_eV_per_u½Å": 0.0088, "coupling_taken_at": "C_O–Zr_In(+2)", "Sommerfeld_factor_at_300_K": 2.3e-10}}, "agreement_between_methods": {"the_level_lies": {"in the gap's upper half": "HSE06, DD-r²SCAN, HISS and r²SCAN"}, "the_lower_barrier_on_the_curves_is": {"the electron's": "HSE06, DD-r²SCAN and HISS", "neither, within 0.05 eV or both too high": "r²SCAN"}, "the_electron's_capture_is": {"not inverted": "HSE06, DD-r²SCAN, HISS and r²SCAN"}, "the_hole's_capture_is": {"inverted": "HSE06, DD-r²SCAN, HISS and r²SCAN"}, "range_of_λ_among_the_hybrids_as_percent_of_its_mean": 16}, "atoms_in_HSE06": {"orbital_that_takes_the_carrier": "By Löwdin's projections at x = 0.5 and one k-point, which can make like atoms differ, it has 39% on C1 (mostly p), 16% on O1 (mostly p), 9% on In1 (mostly s) and 8% on In2 (mostly s), and 3% on the half of the atoms that is furthest from the defect.", "bonds_and_near_distances_that_change_most_Å_from_+3_to_+2": ["In2–C1 2.494 → 2.291", "O1–Zr1 2.285 → 2.124", "O1–In1 2.521 → 2.617", "In1–C1 2.200 → 2.111", "In5–O1 2.421 → 2.340", "O1–C1 1.308 → 1.387"], "columns": "atom | place at x = 0, in Å from the defect's middle | move to x = 1, in Å | moments at x = 0 and 1, in μB | Bader charges likewise", "nearest_atoms": ["C1 | -0.74 0.04 -0.33 | 0.10 -0.09 -0.02 | 0.90 0.50 | 0.04 -0.28", "Zr1 | 2.18 0.68 0.90 | -0.03 0.00 0.01 | 0.03 0.01 | 2.71 2.71", "O1 | 0.17 0.96 -0.14 | 0.09 0.00 0.13 | 0.39 0.15 | -1.28 -1.28", "O2 | 3.62 1.45 2.08 | 0.00 0.04 0.01 | 0.00 0.00 | -1.33 -1.34", "O3 | 1.08 -0.79 1.80 | 0.08 0.03 0.10 | 0.02 0.01 | -1.33 -1.33", "O4 | 3.16 -0.78 -0.14 | -0.01 0.00 0.00 | 0.00 0.00 | -1.34 -1.35", "O5 | 3.02 1.89 -0.62 | 0.06 0.02 0.00 | 0.00 0.00 | -1.34 -1.35", "O6 | 0.92 1.96 2.17 | 0.00 0.03 0.07 | 0.01 0.00 | -1.34 -1.34", "In1 | -0.52 0.35 -2.49 | -0.06 0.00 0.08 | 0.15 0.05 | 1.84 1.73", "In2 | -0.40 -2.15 0.82 | 0.01 0.11 -0.06 | 0.10 0.04 | 1.91 1.82", "In3 | -3.03 0.15 0.85 | 0.04 -0.02 0.00 | 0.09 0.09 | 1.92 1.90", "In4 | -2.74 -2.25 -1.85 | 0.01 0.00 -0.01 | 0.01 0.00 | 1.94 1.93", "O7 | -4.02 -1.12 -0.64 | 0.01 -0.01 0.00 | 0.01 0.02 | -1.30 -1.30", "O8 | -1.86 -3.35 -0.23 | 0.00 -0.01 -0.01 | 0.01 0.00 | -1.30 -1.30", "In5 | -0.51 3.04 0.90 | 0.02 -0.05 -0.01 | 0.02 0.01 | 1.97 1.98"]}, "curves_in_HSE06": {"columns": "x | Q in u½Å | the cell's energy in eV above its own minimum, of C_O–Zr_In(+3) | of C_O–Zr_In(+2). Brackets mark a point that the curve leaves out, as one charge's electrons are changing their state there or before it, and a dash one that wasn't obtained.", "points": ["-2.58 | -6.55 | (2.489) | (3.084)", "-1.48 | -3.76 | 1.304 | (1.915)", "-0.93 | -2.37 | 0.580 | (1.199)", "-0.44 | -1.10 | 0.132 | (0.754)", "0.00 | 0.00 | 0.000 | (0.589)", "0.25 | 0.63 | 0.046 | 0.428", "0.50 | 1.27 | 0.186 | 0.202", "0.75 | 1.90 | 0.423 | 0.052", "1.00 | 2.54 | 0.762 | 0.000", "1.41 | 3.58 | 1.544 | 0.153", "1.81 | 4.59 | 2.566 | 0.614", "2.21 | 5.60 | (3.809) | 1.414", "2.62 | 6.63 | – | 2.618"]}, "host_crystal": {"primitive_cell_Å": ["5.0785 5.0785 5.0785", "5.0785 -5.0785 -5.0785", "-5.0785 5.0785 -5.0785"], "supercell_matrix": [[-1, 1, 0], [-1, -1, -2], [-1, -2, -1]], "nearest_image_Å": 14.4, "means_over_directions_in_r²SCAN": {"optical_permittivity": 4.31, "static_permittivity": 10.5, "mean_longitudinal_optical_phonon_meV": 70}, "masses_of_one_band_and_valley_in_HSE06": {"electron": {"density_of_states": 0.22, "harmonic_mean": 0.22}, "hole": {"density_of_states": 5.0, "harmonic_mean": 4.4}}}, "notes_on_the_results": {"notes_with_values_in_HSE06_unless_they_name_another_method": ["In C_O–Zr_In(+3), C has left its site.", "C_O–Zr_In(+3) is never the lowest charge (a negative U), by at least 0.06 eV: +5 and +2 are equal at 1.96 eV from the valence band's edge.", "In C_O–Zr_In(+2), C has left its site.", "In the search for starts this pair at +3 and +2 lay above its separated parts at every Fermi level, so there it isn't bound, and would last only while they can't move."]}, "run_times": ["HSE06 relaxation and search for lower electronic states in our DFT code, 3 runs (160 atoms): 28 to 49 s each on one H100.", "HSE06 in our DFT code: both charges' relaxations, the points of both curves, and the searches for lower electronic states (160 atoms): 345 s on one H100.", "HSE06 relaxation of the perfect supercell, and band edges in the primitive cell, in our DFT code (160 atoms): 18 s on one H200.", "HSE06 electron–phonon couplings with the band edges in our DFT code (160 atoms): 164 s on one H100.", "DD-r²SCAN in our DFT code: both charges' relaxations, the points of both curves, and the searches for lower electronic states (160 atoms): 424 s on one H100.", "DD-r²SCAN relaxation of the perfect supercell, and band edges in the primitive cell, in our DFT code (160 atoms): 17 s on one H100.", "HISS in our DFT code: both charges' relaxations, the points of both curves, and the searches for lower electronic states (160 atoms): 446 s on one H100.", "HISS relaxation of the perfect supercell, and band edges in the primitive cell, in our DFT code (160 atoms): 38 s on one H200.", "r²SCAN in our DFT code: both charges' relaxations, the points of both curves, and the searches for lower electronic states (160 atoms): 1,356 s on 32 vCPUs (Intel Xeon 6975P-C).", "r²SCAN relaxation of the perfect supercell, and band edges in the primitive cell, in our DFT code (160 atoms): 28 s on 32 vCPUs (AMD EPYC)."]}